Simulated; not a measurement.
{"layers_of": "CN", "formula": "CN", "series": "Only the coverage changes.", "face": "Rh(111)", "about": "Part of a network of reactions for the thermal atomic layer deposition of Rh on itself. The slab was cut from the crystal at rev-vdW-DF2's lattice (a = 3.811 Å), and is 6.6 Å thick, with its lowest 50% of atoms held. In rev-vdW-DF2's tests of this slab with Cl, CO and an adatom, a finer k-mesh than the energies' moved an energy of adsorption by up to 0.01 eV (0.6%), a wider cell (where the site was the same) by 0.04 eV (2.1%), and more held layers by 0.06 eV (3.0%), where the percentages are of those energies' mean size. The clean slab has no moment in rev-vdW-DF2, but r²SCAN+rVV10 has a magnetic state that is 3 meV an atom lower, which isn't used.", "method": "Plane-wave PAW DFT in our DFT code. rev-vdW-DF2 made the structures and vibrations, from starts that learned potentials proposed, and r²SCAN+rVV10, optB88-vdW and RPBE are single points on those structures. optB88-vdW is close kin to rev-vdW-DF2, so their agreement shows little. RPBE has no dispersion, so it binds large fragments too weakly, to the slab and to each other. A star marks what is adsorbed. Energies are electronic, with no zero-point energy unless they say so. PET-MAD ran with D3 dispersion. The slab is Rh64, with its lowest 32 atoms held, in a cell of 1.01 nm² by 22.5 Å, with a dipole correction. Its k-mesh is 2×2 shifted for structures and 3×3 shifted for energies, which are extrapolated from a Gaussian smearing of 0.2 eV. Each energy had a search for lower electronic states. rev-vdW-DF2's also tested for a magnet, and the other methods have spin only where it found one. Each layer is the lowest that was found with every copy whole and touching the slab, and with no atom of the slab over about 1.8 Å from its site. It has to repeat with the cell, so an order that doesn't fit is missed. Copies may not come within bonding distance, of about 1.25 single bonds, except by metal, Si or B atoms, or as bare P. Nothing here tests a layer against breaking up, or against a compound of the film.", "known_errors": ["Against 9 binding energies of H, O and small molecules on Ru, Rh and Ir, derived from measurements, the mean absolute error was 0.33 eV (29% of the mean size) in rev-vdW-DF2, 0.49 (43%) in r²SCAN+rVV10, 0.33 (29%) in optB88-vdW and 0.29 (25%) in RPBE. In rev-vdW-DF2, all of them were too strong. RPBE's error is mostly that of NH₃ and two alkanes, which it binds too weakly or not at all. In rev-vdW-DF2, 7 differences between them of over 0.2 eV (0.61 on average) were 25% off, and 100% had the right sign. So rev-vdW-DF2 missed our pass mark (0.2 eV and 25%, with differences under 50% off and 85% right in sign). Trends between faces are barely tested. No measured case had a halogen, a precursor or a large ligand, or was on Mo or a compound.", "Against the 7 densest layers seen in vacuum on Ru and Rh, the mean absolute error was 0.10 of a layer (17% of the mean size) in rev-vdW-DF2, 0.14 (23%) in r²SCAN+rVV10, 0.10 (17%) in optB88-vdW and 0.08 (14%) in RPBE. Ours end where one more molecule binds by under 30 kT, partly at assumed temperatures, and Cl's and Br's were 56% and 31% too dense in rev-vdW-DF2, though slow sticking may limit the measured ones. Against 2 measured falls of binding with coverage on Ru, the mean absolute error was 0.18 eV (41% of the mean size) in rev-vdW-DF2, 0.15 (34%) in r²SCAN+rVV10, 0.18 (40%) in optB88-vdW and 0.07 (16%) in RPBE. So rev-vdW-DF2 met our pass mark (20% in the layers, and 0.2 eV and 50% in the falls). No measured case was of a large ligand, or on Mo or a compound.", "For 42 random fragments and faces, a search twice as long from another seed differed by 0.010 eV a copy on average over 216 counts (4% of their mean change with coverage), and 0.24 at worst, where no atom of the slab had moved by over 0.8 Å. Where one had, it was 0.037 eV a copy on average over 69 counts (11% of their mean change with coverage), and 0.23 at worst.", "In 54 random cases with no spin in the narrower cells, VASP's r²SCAN+rVV10 gave the changes in a copy's mean energy with coverage within 0.011 eV of this program's on average (2.4% of their mean size), and 0.05 eV at worst."], "search": "At each count the learned potential PET-MAD began 64 to 96 relaxations, of ordered and random arrangements and of changes to the lowest. Another learned potential also ranked the lowest, with short anneals. DFT relaxed up to 5 of each count, and a lower one may exist.", "reaction": "CH4(g) + NH3(g) → CN* + 3.5 H2(g)", "how_to_read": "A further copy's energy is the mean for those added since the row before. Structures have z from the clean slab's highest atom. Only the last listed copy vibrates, with everything else still, and it needn't be a typical one.", "clean_face_in_rev-vdW-DF2": {"sides_Å": [[10.78, 0.0], [-5.39, 9.34]], "repeats_of_its_smallest_cell": 16, "work_function_eV": 5.43, "highest_atoms_Å": "Rh -0.01 0.00 -2.17; Rh -1.35 2.34 -2.17; Rh -2.70 4.67 -2.17; Rh -4.05 7.00 -2.17; Rh 2.69 0.00 -2.17; Rh 1.34 2.34 -2.17; Rh -0.01 4.67 -2.17; Rh -1.35 7.01 -2.17; Rh 5.38 0.00 -2.17; Rh 4.04 2.34 -2.17; Rh 2.69 4.67 -2.17; Rh 1.34 7.01 -2.17; Rh 8.08 0.00 -2.17; Rh 6.73 2.34 -2.17; Rh 5.38 4.67 -2.17; Rh 4.04 7.01 -2.17; Rh -0.01 1.56 0.00; Rh -1.35 3.89 0.00; Rh -2.70 6.23 0.00; Rh -4.05 8.56 0.00; Rh 2.69 1.56 0.00; Rh 1.34 3.89 0.00; Rh -0.01 6.23 0.00; Rh -1.36 8.56 0.00; Rh 5.38 1.56 0.00; Rh 4.04 3.89 0.00; Rh 2.69 6.23 0.00; Rh 1.34 8.56 0.00; Rh 8.08 1.56 0.00; Rh 6.73 3.89 0.00; Rh 5.38 6.23 0.00; Rh 4.03 8.56 0.00"}, "layers": [{"copies": 1, "per_nm²": 1.0, "each_further_copy_eV": {"rev-vdW-DF2": 2.22, "r²SCAN+rVV10": 2.32, "optB88-vdW": 2.19, "RPBE": 2.83, "range": "0.64 eV, 27% of their mean size (0.13 eV without RPBE)", "signs": "agree"}, "in_rev-vdW-DF2": {"copies_by_their_bonds": {"C to 3 Rh; N to 2 Rh": 1}, "bonds_to_the_slab_Å": {"C–Rh": "1.93 to 2.25", "N–Rh": "2.33 to 2.34"}, "mean_bader_charge_e": -0.58, "work_function_eV": 5.66, "largest_move_of_a_slab_atom_Å": 0.11, "the_last_copy's_wavenumbers_cm-1": "135 170 262 278 423 1702", "structure_Å": "C 1.57 5.60 1.42; N 0.61 5.04 1.94"}}, {"copies": 2, "per_nm²": 2.0, "each_further_copy_eV": {"rev-vdW-DF2": 2.26, "r²SCAN+rVV10": 2.37, "optB88-vdW": 2.23, "RPBE": 2.88, "range": "0.65 eV, 27% of their mean size (0.14 eV without RPBE)", "signs": "agree"}, "mean_of_all_copies_eV": {"rev-vdW-DF2": 2.24, "r²SCAN+rVV10": 2.34, "optB88-vdW": 2.21, "RPBE": 2.86}, "in_rev-vdW-DF2": {"copies_by_their_bonds": {"C to 3 Rh; N to 2 Rh": 2}, "bonds_to_the_slab_Å": {"C–Rh": "1.93 to 2.26", "N–Rh": "2.34 to 2.36"}, "to_the_nearest_other_copy_Å": "4.22", "mean_bader_charge_e": -0.57, "work_function_eV": 5.87, "largest_move_of_a_slab_atom_Å": 0.1, "the_last_copy's_wavenumbers_cm-1": "128 166 258 279 421 1710", "structure_Å": "C 1.34 5.16 1.44; N 1.35 6.27 1.96; C 8.29 7.95 1.42; N 7.36 7.36 1.95"}}, {"copies": 4, "per_nm²": 4.0, "each_further_copy_eV": {"rev-vdW-DF2": 2.33, "r²SCAN+rVV10": 2.43, "optB88-vdW": 2.29, "RPBE": 2.95, "range": "0.66 eV, 26% of their mean size (0.14 eV without RPBE)", "signs": "agree"}, "mean_of_all_copies_eV": {"rev-vdW-DF2": 2.28, "r²SCAN+rVV10": 2.39, "optB88-vdW": 2.25, "RPBE": 2.9}, "in_rev-vdW-DF2": {"copies_by_their_bonds": {"C to 3 Rh; N to 2 Rh": 4}, "bonds_to_the_slab_Å": {"C–Rh": "1.93 to 2.25", "N–Rh": "2.34 to 2.39"}, "to_the_nearest_other_copy_Å": "3.91 to 4.20", "mean_bader_charge_e": -0.54, "work_function_eV": 6.24, "largest_move_of_a_slab_atom_Å": 0.09, "the_last_copy's_wavenumbers_cm-1": "119 159 270 278 428 1724", "structure_Å": "C 4.25 5.58 1.45; N 3.28 5.05 1.97; C -1.12 10.26 1.45; N -2.09 9.71 1.97; C 4.26 10.25 1.45; N 3.29 9.73 1.98; C 9.17 5.58 1.45; N 10.15 5.06 1.96"}}, {"copies": 6, "per_nm²": 6.0, "each_further_copy_eV": {"rev-vdW-DF2": 2.66, "r²SCAN+rVV10": 2.88, "optB88-vdW": 2.56, "RPBE": 3.27, "range": "0.71 eV, 25% of their mean size (0.32 eV without RPBE)", "signs": "agree"}, "mean_of_all_copies_eV": {"rev-vdW-DF2": 2.41, "r²SCAN+rVV10": 2.55, "optB88-vdW": 2.35, "RPBE": 3.03}, "in_rev-vdW-DF2": {"copies_by_their_bonds": {"C to 3 Rh; N to 1 Rh": 4, "C to 2 Rh; N to 1 Rh": 2}, "bonds_to_the_slab_Å": {"C–Rh": "1.93 to 2.33", "N–Rh": "2.34 to 2.37"}, "to_the_nearest_other_copy_Å": "3.19 to 3.42", "mean_bader_charge_e": -0.46, "work_function_eV": 6.97, "largest_move_of_a_slab_atom_Å": 0.09, "the_last_copy_is_bonded": "C to 3 Rh; N to 1 Rh", "the_last_copy's_wavenumbers_cm-1": "48 140 217 274 412 1780", "structure_Å": "C 2.83 3.68 1.60; N 1.85 3.59 2.29; C -1.07 10.18 1.48; N -1.94 9.59 2.08; C 5.91 7.62 1.59; N 5.37 6.84 2.31; C 8.05 4.90 1.47; N 7.83 3.88 2.10; C 9.61 1.00 1.47; N 8.65 0.52 2.04; C 1.51 6.85 1.46; N 0.53 7.09 2.14"}}, {"copies": 7, "per_nm²": 7.0, "each_further_copy_eV": {"rev-vdW-DF2": 2.94, "r²SCAN+rVV10": 3.31, "optB88-vdW": 2.85, "RPBE": 3.49, "range": "0.64 eV, 20% of their mean size (0.46 eV without RPBE)", "signs": "agree"}, "mean_of_all_copies_eV": {"rev-vdW-DF2": 2.49, "r²SCAN+rVV10": 2.66, "optB88-vdW": 2.42, "RPBE": 3.09}, "in_rev-vdW-DF2": {"copies_by_their_bonds": {"C to 3 Rh; N to 1 Rh": 5, "C to 2 Rh; N to 1 Rh": 2}, "bonds_to_the_slab_Å": {"C–Rh": "1.95 to 2.27", "N–Rh": "2.31 to 2.49"}, "to_the_nearest_other_copy_Å": "3.00 to 3.47", "mean_bader_charge_e": -0.42, "work_function_eV": 7.35, "largest_move_of_a_slab_atom_Å": 0.19, "the_last_copy_is_bonded": "C to 3 Rh; N to 1 Rh", "the_last_copy's_wavenumbers_cm-1": "160 174 218 297 454 1739", "structure_Å": "C -3.30 7.67 1.60; N -2.85 6.84 2.34; C 4.22 6.32 1.61; N 3.26 6.39 2.32; C 2.62 3.09 1.47; N 2.97 2.22 2.23; C 6.79 2.37 1.47; N 6.37 3.23 2.22; C 0.10 7.65 1.49; N 0.45 8.50 2.27; C 9.39 0.88 1.51; N 10.27 0.80 2.32; C -0.05 4.60 1.49; N -0.88 4.13 2.24"}}, {"copies": 8, "per_nm²": 7.9, "each_further_copy_eV": {"rev-vdW-DF2": 3.2, "r²SCAN+rVV10": 3.62, "optB88-vdW": 3.23, "RPBE": 4.08, "range": "0.88 eV, 25% of their mean size (0.42 eV without RPBE)", "signs": "agree"}, "mean_of_all_copies_eV": {"rev-vdW-DF2": 2.57, "r²SCAN+rVV10": 2.78, "optB88-vdW": 2.52, "RPBE": 3.22}, "in_rev-vdW-DF2": {"copies_by_their_bonds": {"C to 3 Rh; N to 1 Rh": 8}, "bonds_to_the_slab_Å": {"C–Rh": "2.08 to 2.16", "N–Rh": "2.35 to 2.39"}, "to_the_nearest_other_copy_Å": "2.98 to 2.99", "mean_bader_charge_e": -0.41, "work_function_eV": 7.54, "largest_move_of_a_slab_atom_Å": 0.1, "the_last_copy's_wavenumbers_cm-1": "129 191 214 284 436 1767", "structure_Å": "C 8.08 3.12 1.49; N 7.30 3.56 2.30; C 0.00 7.78 1.49; N -0.78 8.23 2.30; C 4.04 5.45 1.49; N 3.26 5.90 2.30; C 1.34 0.78 1.49; N 0.57 1.23 2.30; C 2.71 9.33 1.48; N 3.50 8.87 2.28; C 0.01 4.66 1.48; N 0.80 4.21 2.28; C 4.05 2.33 1.48; N 4.84 1.87 2.28; C 6.75 7.00 1.48; N 7.54 6.54 2.28"}}, {"copies": 10, "per_nm²": 9.9, "each_further_copy_eV": {"rev-vdW-DF2": 3.97, "r²SCAN+rVV10": 4.3, "optB88-vdW": 3.82, "RPBE": 4.6, "range": "0.78 eV, 19% of their mean size (0.48 eV without RPBE)", "signs": "agree"}, "mean_of_all_copies_eV": {"rev-vdW-DF2": 2.85, "r²SCAN+rVV10": 3.08, "optB88-vdW": 2.78, "RPBE": 3.49}, "in_rev-vdW-DF2": {"copies_by_their_bonds": {"C to 3 Rh": 4, "C to 2 Rh; N to 1 Rh": 3, "C to 2 Rh": 2, "C to 3 Rh; N to 1 Rh": 1}, "bonds_to_the_slab_Å": {"C–Rh": "1.94 to 2.33", "N–Rh": "2.33 to 2.43"}, "to_the_nearest_other_copy_Å": "2.68 to 2.96", "mean_bader_charge_e": -0.34, "work_function_eV": 8.27, "largest_move_of_a_slab_atom_Å": 0.28, "the_last_copy_is_bonded": "C to 2 Rh", "the_last_copy's_wavenumbers_cm-1": "118 157 270 296 369 1974", "structure_Å": "C -1.33 7.03 1.43; N -1.37 7.94 2.23; C -3.54 9.82 1.63; N -4.03 9.02 2.38; C 0.00 3.24 1.54; N 0.48 3.03 2.61; C 3.49 2.70 1.65; N 3.94 3.56 2.36; C 1.47 5.90 1.64; N 1.09 5.85 2.77; C -1.38 0.60 1.52; N -1.47 0.80 2.69; C 0.71 9.94 1.60; N 1.18 9.09 2.29; C 8.10 3.33 1.51; N 7.30 3.12 2.38; C 4.02 6.94 1.57; N 4.03 7.00 2.76; C 6.59 5.97 1.67; N 7.04 5.92 2.76"}}, {"copies": 11, "per_nm²": 10.9, "each_further_copy_eV": {"rev-vdW-DF2": 4.39, "r²SCAN+rVV10": 4.94, "optB88-vdW": 4.23, "RPBE": 5.01, "range": "0.78 eV, 17% of their mean size (0.71 eV without RPBE)", "signs": "agree"}, "mean_of_all_copies_eV": {"rev-vdW-DF2": 2.99, "r²SCAN+rVV10": 3.25, "optB88-vdW": 2.91, "RPBE": 3.63}, "in_rev-vdW-DF2": {"copies_by_their_bonds": {"C to 3 Rh": 4, "C to 3 Rh; N to 1 Rh": 2, "C to 2 Rh; N to 1 Rh": 2, "C to 1 Rh": 2, "C to 2 Rh": 1}, "bonds_to_the_slab_Å": {"C–Rh": "1.92 to 2.19", "N–Rh": "2.34 to 2.42"}, "to_the_nearest_other_copy_Å": "2.71 to 2.98", "mean_bader_charge_e": -0.31, "work_function_eV": 8.8, "largest_move_of_a_slab_atom_Å": 0.34, "the_last_copy_is_bonded": "C to 1 Rh", "the_last_copy's_wavenumbers_cm-1": "129 131 327 345 405 2042", "structure_Å": "C -0.01 9.36 1.53; N 0.00 9.37 2.72; C -2.75 4.66 1.45; N -1.98 4.33 2.32; C 1.42 1.66 1.67; N 2.42 1.56 2.32; C 5.37 5.94 1.99; N 5.38 5.75 3.15; C 2.66 7.79 1.53; N 2.63 7.70 2.72; C 9.35 1.68 1.67; N 8.35 1.56 2.32; C 2.73 4.64 1.45; N 1.96 4.32 2.32; C 5.41 3.03 1.54; N 5.35 3.01 2.73; C 5.39 8.63 1.69; N 5.36 8.77 2.87; C -2.67 7.78 1.54; N -2.66 7.72 2.73; C -0.01 6.26 1.98; N -0.01 6.34 3.16"}}, {"copies": 13, "per_nm²": 12.9, "each_further_copy_eV": {"rev-vdW-DF2": 4.62, "r²SCAN+rVV10": 5.15, "optB88-vdW": 4.54, "RPBE": 5.44, "range": "0.90 eV, 18% of their mean size (0.61 eV without RPBE)", "signs": "agree"}, "mean_of_all_copies_eV": {"rev-vdW-DF2": 3.24, "r²SCAN+rVV10": 3.54, "optB88-vdW": 3.17, "RPBE": 3.91}, "in_rev-vdW-DF2": {"copies_by_their_bonds": {"C to 3 Rh": 10, "C to 1 Rh": 3}, "bonds_to_the_slab_Å": {"C–Rh": "1.92 to 2.21"}, "to_the_nearest_other_copy_Å": "2.78 to 2.87", "mean_bader_charge_e": -0.27, "work_function_eV": 9.21, "largest_move_of_a_slab_atom_Å": 0.17, "the_last_copy_is_bonded": "C to 3 Rh", "the_last_copy's_wavenumbers_cm-1": "149 192 227 251 333 1837", "structure_Å": "C -0.14 9.42 1.53; N -0.06 9.37 2.72; C -1.18 5.44 1.54; N -1.18 5.42 2.73; C 5.30 7.94 1.54; N 5.34 7.98 2.74; C 10.72 1.54 2.00; N 10.59 1.46 3.17; C 6.73 5.45 1.58; N 6.72 5.46 2.78; C 5.30 2.97 1.53; N 5.23 2.98 2.73; C 8.17 7.93 1.53; N 8.12 7.98 2.73; C 1.33 3.95 2.00; N 1.33 4.10 3.17; C 3.86 5.44 1.54; N 3.84 5.40 2.74; C 8.17 2.97 1.54; N 8.18 2.98 2.73; C 1.33 6.87 1.53; N 1.34 6.94 2.72; C 2.73 1.54 2.00; N 2.85 1.46 3.17; C 2.80 9.42 1.53; N 2.74 9.38 2.72"}}, {"copies": 16, "per_nm²": 15.9, "each_further_copy_eV": {"rev-vdW-DF2": 5.53, "r²SCAN+rVV10": 5.95, "optB88-vdW": 5.64, "RPBE": 6.74, "range": "1.21 eV, 20% of their mean size (0.42 eV without RPBE)", "signs": "agree"}, "mean_of_all_copies_eV": {"rev-vdW-DF2": 3.67, "r²SCAN+rVV10": 3.99, "optB88-vdW": 3.63, "RPBE": 4.44}, "in_rev-vdW-DF2": {"copies_by_their_bonds": {"C to 3 Rh": 16}, "bonds_to_the_slab_Å": {"C–Rh": "2.11 to 2.13"}, "to_the_nearest_other_copy_Å": "2.69", "mean_bader_charge_e": -0.25, "work_function_eV": 8.95, "largest_move_of_a_slab_atom_Å": 0.13, "the_last_copy's_wavenumbers_cm-1": "219 223 333 349 350 1751", "structure_Å": "C 8.09 3.11 1.57; N 8.08 3.11 2.77; C 6.75 0.77 1.57; N 6.74 0.78 2.77; C 1.36 0.77 1.57; N 1.35 0.78 2.77; C 5.40 7.77 1.57; N 5.39 7.78 2.77; C 0.01 7.77 1.57; N 0.00 7.78 2.77; C 4.05 5.44 1.57; N 4.04 5.45 2.77; C 2.70 3.11 1.57; N 2.69 3.11 2.77; C 5.40 3.11 1.57; N 5.39 3.11 2.77; C -2.69 7.77 1.57; N -2.70 7.78 2.77; C 1.35 5.44 1.57; N 1.35 5.45 2.77; C 4.05 0.77 1.57; N 4.04 0.78 2.77; C 6.75 5.44 1.57; N 6.74 5.45 2.77; C -1.34 5.44 1.57; N -1.35 5.45 2.77; C 9.44 0.77 1.57; N 9.43 0.78 2.77; C 2.70 7.77 1.57; N 2.69 7.78 2.77; C 0.01 3.11 1.57; N 0.00 3.11 2.77"}}], "denser_layers": "The search stopped once further copies bound over 3.5 eV more weakly than a lone one on PET-MAD. The last rows may lie past any real saturation.", "whether_the_methods_agree_on_further_copies": {"margin_eV": 0.05, "on_each_member's_sign": {"agree": 10, "disagree": 0}, "on_each_pair's_order": {"agree": 44, "disagree": 0, "too_close_to_tell": 1}}, "run_times": ["a search for a fragment's layers with the learned potential PET-MAD (96 atoms): 2,444 s on 16 vCPUs (AMD EPYC).", "anneals by molecular dynamics, and relaxations with a learned potential, and not DFT, 10 runs (66 to 96 atoms): 85 to 224 s each on one shared H100.", "relaxations with a learned potential, and not DFT, 10 runs (66 to 96 atoms): 1 to 3 s each on one shared H100.", "rev-vdW-DF2 relaxation of a slab in our DFT code, 41 runs (64 to 96 atoms): 27 to 112 s each on 16 vCPUs (AMD EPYC).", "rev-vdW-DF2 single point on a slab in our DFT code, with a search for lower electronic states, 12 runs (64 to 96 atoms): 21 to 341 s each on 16 vCPUs (AMD EPYC).", "r²SCAN+rVV10 single point on a slab in our DFT code, with a search for lower electronic states, 11 runs (64 to 96 atoms): 99 to 163 s each on 16 vCPUs (AMD EPYC).", "optB88-vdW single point on a slab in our DFT code, with a search for lower electronic states, 11 runs (64 to 96 atoms): 37 to 69 s each on 16 vCPUs (AMD EPYC).", "RPBE single point on a slab in our DFT code, with a search for lower electronic states, 11 runs (64 to 96 atoms): 26 to 45 s each on 16 vCPUs (AMD EPYC).", "rev-vdW-DF2 force constants of an adsorbate by finite differences in our DFT code, 10 runs (66 to 96 atoms): 123 to 196 s each on 16 vCPUs (AMD EPYC)."]}